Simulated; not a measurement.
{"fragment": "Si2H6", "formula": "Si2H6", "covered_by": "Si*, 4 in the cell, or 3.7 a nm²", "face": "Ir(211)", "about": "Part of a network of reactions for the thermal atomic layer deposition of Ir on itself. The slab was cut from the crystal at rev-vdW-DF2's lattice (a = 3.859 Å), and is 8.5 Å thick, with its lowest 50% of atoms held. It has (111) terraces three atoms wide, between (100) steps. In rev-vdW-DF2's tests of this slab with Cl, CO and an adatom, a finer k-mesh than the energies' moved an energy of adsorption by up to 0.008 eV (0.4%), a wider cell (where the site was the same) by 0.009 eV (0.5%), and more held layers by 0.02 eV (1.2%), where the percentages are of those energies' mean size.", "method": "Plane-wave PAW DFT in our DFT code. rev-vdW-DF2 made the structures and vibrations, from starts that learned potentials proposed, and r²SCAN+rVV10, optB88-vdW and RPBE are single points on those structures. optB88-vdW is close kin to rev-vdW-DF2, so their agreement shows little. RPBE has no dispersion, so it binds large fragments too weakly, to the slab and to each other. A star marks what is adsorbed. Energies are electronic, with no zero-point energy unless they say so. PET-MAD ran with D3 dispersion. The slab is Ir72, with its lowest 36 atoms held, in a cell of 1.09 nm² by 30 Å, with a dipole correction. Its k-mesh is 2×2 shifted for structures and 3×3 shifted for energies, which are extrapolated from a Gaussian smearing of 0.2 eV. Each energy had a search for lower electronic states. rev-vdW-DF2's also tested for a magnet, and the other methods have spin only where it found one. In a bond or a structure the slab's atoms are marked (s) and the layer's (l), and z is from the slab's highest atom under the layer alone. Atoms count as bonded within 1.22 times the sum of their covalent radii plus 0.1 Å, and hollows of different stacking aren't told apart. The layer serves as the surface. Its atoms stay near their places in the lowest arrangement found in which all touch the slab, and none of the slab's moves by over about 1.8 Å. Each energy is taken against that layer alone. Whatever the equation names is added to the whole layer. Whether such a layer would form, or last at a process's temperature, isn't tested here.", "the_layer_alone_in_rev-vdW-DF2": {"copies_by_their_bonds": {"Si to 5 Ir": 4}, "contacts_of_bonding_length_between_copies": {"Si–Si": 2}}, "known_errors": ["Against 9 binding energies of H, O and small molecules on Ru, Rh and Ir, derived from measurements, the mean absolute error was 0.33 eV (29% of the mean size) in rev-vdW-DF2, 0.49 (43%) in r²SCAN+rVV10, 0.33 (29%) in optB88-vdW and 0.29 (25%) in RPBE. In rev-vdW-DF2, all of them were too strong. RPBE's error is mostly that of NH₃ and two alkanes, which it binds too weakly or not at all. In rev-vdW-DF2, 7 differences between them of over 0.2 eV (0.61 on average) were 25% off, and 100% had the right sign. So rev-vdW-DF2 missed our pass mark (0.2 eV and 25%, with differences under 50% off and 85% right in sign). Trends between faces are barely tested. No measured case had a halogen, a precursor or a large ligand, or was on Mo or a compound.", "That check is of clean faces. Among spectators only two values were checked, water's binding among O on Ru and CO's barrier to burning among O on Rh (with 0.44 of a layer, against the measured 0.5), and the mean absolute error was 0.18 eV (20% of the mean size) in rev-vdW-DF2, 0.33 (37%) in r²SCAN+rVV10, 0.18 (21%) in optB88-vdW and 0.27 (30%) in RPBE. These are too few for a pass.", "A lower arrangement may exist. A fragment that is no step's reactant has seldom had such a start.", "Of 161 random states and tops on covered faces, a search twice as long from another seed found one lower by over 0.1 eV for 29 (18%), by 1.12 eV at most, and only a higher one for 25. It found one for 1 of the 2 that had none.", "In 14 random cases with no spin in the narrower cells, VASP's r²SCAN+rVV10 gave the saddles' heights over their two ends within 0.008 eV of this program's on average (1.0% of their mean size), and 0.04 eV at worst."], "search": "The learned potential PET-MAD relaxed 40 starts. The starts brought the free molecule down onto the layer, so a lower form may lie behind a barrier. Another learned potential relaxed the lowest again, with more starts. DFT relaxed 4 of the proposed structures.", "outcome": "No minimum was found in which it and the layer both stay whole. In rev-vdW-DF2 the lowest of the starts that broke gave 2 SiH2* + 2 H*.", "run_times": ["a search for a fragment's layers with the learned potential PET-MAD (98 atoms): 3,565 s on 16 vCPUs (AMD EPYC).", "anneals by molecular dynamics, and relaxations with a learned potential, and not DFT (76 atoms): 135 s on one shared H100.", "relaxations with a learned potential, and not DFT, 2 runs (76 to 84 atoms): 1 to 24 s each on one shared H100.", "rev-vdW-DF2 relaxation of a slab in our DFT code, 8 runs (76 to 84 atoms): 76 to 524 s each on 16 vCPUs (AMD EPYC, Intel Xeon).", "rev-vdW-DF2 single point on a slab in our DFT code, with a search for lower electronic states, 3 runs (76 atoms): 50 to 375 s each on 16 vCPUs (AMD EPYC, Intel Xeon).", "a search for a fragment's poses with the learned potential PET-MAD (84 atoms): 328 s on 16 vCPUs (AMD EPYC).", "r²SCAN+rVV10 single point on a slab in our DFT code, with a search for lower electronic states (76 atoms): 167 s on 16 vCPUs (AMD EPYC).", "optB88-vdW single point on a slab in our DFT code, with a search for lower electronic states (76 atoms): 65 s on 16 vCPUs (AMD EPYC).", "RPBE single point on a slab in our DFT code, with a search for lower electronic states (76 atoms): 52 s on 16 vCPUs (AMD EPYC)."]}